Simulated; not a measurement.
{"formula": "BiFe(AsO4)2", "space_group": "I-4m2", "property": "phonon spectrum", "method": {"name": "harmonic phonons by finite displacements in r²SCAN+U", "program": "Our DFT code for the forces and phonopy 4.13 for the interpolation, with our own scripts for the force constants and sums", "known_error": "In our tests of r²SCAN, 11 of 136 crystals with a measured structure had an imaginary mode, and in 7 crystals whose lowest mode was at 20i to 73i cm⁻¹, VASP's lay within 9 cm⁻¹ of it."}, "notes": ["The force constants are from frozen waves at 5 distinct wavevectors, on a superlattice that is at least 11 Å across.", "Its magnetic state has less symmetry than its space group, as has any distortion that comes with it, which can split modes, and where it makes two kinds of one named point, the softer is listed.", "The LO–TO splitting is from Born charges and ε∞ found by perturbation theory in our DFT code with PBEsol+U, on the crystal as relaxed in PBEsol+U, with a U of 3.5 eV on Fe, so the longitudinal modes and the highest frequency are less sure than the rest.", "The optical frequencies at Γ are without the shift of the longitudinal modes.", "The zone's boundary is listed only where a wave doubles the cell.", "A negative frequency is an imaginary one.", "Wavevectors q are in the reciprocal axes of the conventional cell.", "The vibrations are calculated without spin–orbit coupling, which can shift them with such heavy atoms.", "The remaining notes are on the crystal's structure and ground state.", "In our tests on oxides, the gap in r²SCAN with a U missed measured ones by 0.5 eV on average, and was about as often too wide as too narrow.", "r²SCAN+U can choose the wrong magnetic order, or give one to a crystal that really has none."], "caution": "Some of these results are doubtful; see the notes after them.", "structure": {"cell": {"a": 7.011, "c": 6.182}, "sites": [["Bi", "2a", 0, 0, 0], ["Fe", "2c", 0, 0.5, 0.25], ["As", "2b", 0, 0, 0.5], ["As", "2d", 0, 0.5, 0.75], ["O", "8i", 0.1908, 0, 0.6696], ["O", "8i", 0.3272, 0, 0.0596]], "relaxed_in": "r²SCAN+U (U = 2.5 eV on Fe)", "starting_structure": "a calculated one from the Alexandria database"}, "values": {"has_imaginary_modes": true, "most_imaginary_frequency_cm-1": -52, "most_imaginary_at": "q = (1/2, 0, 1/2)", "highest_frequency_cm-1": 932, "optical_frequencies_at_gamma_cm-1": [48, 50, 52, 60, 103, 103, 134, 134, 150, 186, 192, 192, 192, 243, 266, 266, 302, 302, 320, 376, 395, 419, 419, 470, 485, 732, 732, 761, 773, 773, 803, 885, 897], "highest_longitudinal_frequency_at_gamma_cm-1": 927, "frequencies_at_zone_boundary_cm-1": {"q = (1/2, 0, 1/2)": [-52, -24, 84, 85, 86, 89, 112, 130, 147, 155, 172, 188, 193, 196, 213, 214, 247, 257, 278, 296, 317, 325, 373, 391, 408, 434, 470, 510, 734, 746, 772, 775, 800, 832, 873, 917], "q = (0, 0, 1)": [-46, -46, 47, 47, 80, 84, 106, 106, 141, 149, 149, 154, 184, 210, 210, 224, 230, 257, 257, 278, 305, 305, 381, 426, 426, 429, 431, 500, 731, 731, 777, 777, 797, 815, 880, 917], "q = (1/2, 1/2, 0)": [30, 53, 59, 82, 101, 109, 130, 135, 139, 145, 149, 170, 179, 200, 204, 212, 240, 241, 261, 289, 323, 368, 373, 398, 413, 433, 446, 499, 728, 760, 800, 800, 813, 847, 871, 876]}, "dispersion_cm-1": {"(ζ, 0, 0)": {"ζ = 0": [0, 0, 0, 49, 52, 60, 102, 103, 128, 134, 150, 170, 186, 192, 192, 216, 243, 266, 266, 302, 320, 345, 376, 395, 419, 422, 470, 485, 732, 761, 768, 773, 803, 819, 885, 897], "ζ = 1/2*": [-25, 44, 57, 66, 86, 96, 106, 106, 130, 148, 153, 171, 185, 204, 204, 207, 231, 247, 263, 298, 312, 340, 389, 402, 421, 424, 450, 498, 732, 746, 775, 799, 803, 834, 873, 901], "ζ = 1": [-46, -46, 47, 47, 80, 84, 106, 106, 141, 149, 149, 154, 184, 210, 210, 224, 230, 257, 257, 278, 305, 305, 381, 426, 426, 429, 431, 500, 731, 731, 777, 777, 797, 815, 880, 917]}, "(ζ, ζ, 0)": {"ζ = 0": [0, 0, 0, 50, 52, 60, 102, 103, 128, 134, 150, 170, 186, 192, 192, 216, 243, 266, 266, 303, 320, 344, 376, 395, 419, 422, 470, 485, 732, 761, 768, 773, 803, 819, 885, 897], "ζ = 5/24*": [-12, 39, 47, 60, 63, 93, 105, 110, 137, 140, 150, 174, 178, 197, 200, 214, 236, 258, 260, 311, 312, 352, 376, 406, 409, 422, 463, 492, 732, 757, 778, 789, 802, 827, 883, 891], "ζ = 1/4*": [-12, 44, 52, 62, 74, 100, 106, 114, 139, 142, 150, 175, 176, 199, 202, 213, 234, 257, 257, 308, 315, 355, 376, 406, 409, 422, 460, 493, 731, 757, 782, 793, 802, 830, 881, 889], "ζ = 1/2": [30, 53, 59, 82, 101, 109, 130, 135, 139, 145, 149, 170, 179, 200, 204, 212, 240, 241, 261, 289, 323, 368, 373, 398, 413, 433, 446, 499, 728, 760, 800, 800, 813, 847, 871, 876]}, "(0, 0, ζ)": {"ζ = 0": [0, 0, 0, 48, 50, 52, 89, 103, 103, 134, 134, 186, 192, 192, 192, 207, 266, 266, 294, 302, 303, 320, 395, 419, 419, 427, 470, 511, 732, 732, 773, 773, 803, 804, 885, 927], "ζ = 1/2*": [-62, -61, 83, 84, 89, 105, 105, 119, 124, 124, 164, 185, 188, 188, 190, 211, 254, 277, 277, 302, 319, 319, 359, 408, 408, 431, 470, 516, 733, 733, 772, 772, 790, 803, 882, 931], "ζ = 7/12*": [-62, -61, 80, 80, 100, 105, 106, 112, 127, 127, 163, 184, 190, 190, 190, 214, 247, 276, 276, 297, 318, 318, 356, 409, 410, 429, 468, 513, 733, 733, 772, 772, 790, 804, 881, 930], "ζ = 1": [-46, -46, 47, 47, 80, 84, 106, 106, 141, 149, 149, 154, 184, 210, 210, 224, 230, 257, 257, 278, 305, 305, 381, 426, 426, 429, 431, 500, 731, 731, 777, 777, 797, 815, 880, 917]}}, "density_of_states": {"bin_width_cm-1": 50, "percent_of_modes": [2, 10, 11, 11, 9, 8, 6, 4, 8, 3, 2, 0, 0, 0, 4, 7, 5, 4, 2], "percent_imaginary": 2.8}, "mean_frequency_cm-1": null, "zero_point_energy_meV_per_atom": null, "vibrational_entropy_J_per_K_mol_atoms": null, "isochoric_heat_capacity_J_per_K_mol_atoms": null}, "ground_state": {"method": "r²SCAN+U", "program": "our DFT code", "energy_above_hull_meV_per_atom": 133, "magnetic_order": "antiferromagnetic"}, "notes_on_the_results": {"notes": ["There are imaginary modes at 2 of the 5 wavevectors that were calculated. The lowest calculated mode is 52i cm⁻¹ at q = (1/2, 0, 1/2). It has 35% of its kinetic energy on Fe, 31% on O and 25% on Bi, and moves the atoms mostly perpendicular to c. So the crystal would distort at 0 K, unless zero-point motion prevents it. Heat can make such a structure stable, which harmonic phonons can't show. The interpolation between the waves goes down to 74i cm⁻¹, which may be its own error.", "The sums over the modes don't count as values, since they need every mode to be real. With every imaginary mode, which is 2.8% of all, taken as a real one of the same size, the sums over the zone give a mean frequency of 356 cm⁻¹, a zero-point energy of 66.2 meV per atom, and at 298 K an entropy of 23.7 and a heat capacity of 19.0 J/(K·mol of atoms). The lowest gap in the spectrum runs from 472 to 485 cm⁻¹.", "The forces are those of its calculated antiferromagnetic order at 0 K.", "The dispersion's lines are in the reciprocal axes of the conventional cell, and run from Γ up to the wave that doubles the primitive cell. A point with * is interpolated, which is least sure for the lowest branches, and can make a real mode imaginary. At ζ = 0 the longitudinal modes have their shift for that direction. A mode with * that lies below the lowest calculated one may be the interpolation's own error. The moments make some equivalent directions unlike. Each line is only one of those, and its indices don't say which. Here the interpolation may well make the lowest modes too soft."]}, "run_times": {"this_property": ["Our DFT code, r²SCAN+U single point, 87 runs (spin-polarised): from 28 s (24 atoms, 180 k-points) to 2.9 min (48 atoms, 90 k-points) on 16 vCPUs, summing to 2.3 h.", "Our DFT code, PBEsol+U single point (24 atoms, 32 k-points, spin-polarised): 23 s on 4 vCPUs (Intel Xeon).", "Our DFT code, PBEsol+U single point, 2 runs (24 atoms, spin-polarised): 13 s (144 k-points) and 17 s (128 k-points) on 16 vCPUs (Intel Xeon).", "Our DFT code, PBEsol+U relaxation (24 atoms, 75 k-points, spin-polarised, 6 steps): 15 s on 16 vCPUs (AMD EPYC).", "Our DFT code, PBEsol+U single point with band energies, 3 runs (24 atoms, 144 k-points, spin-polarised): from 18 s (bands at 11 k-points) to 47 s (bands at 95 k-points) on 16 vCPUs (Intel Xeon), summing to 87 s.", "Our DFT code, PBEsol+U DFPT permittivity and Born charges with their ground state (24 atoms, 144 k-points, further k-points of its own for the field's response, spin-polarised): 3.0 min on 16 vCPUs (Intel Xeon).", "phonopy, phonon spectrum and thermal properties from given force constants (12 atoms): 3 s on 4 vCPUs (AMD EPYC).", "phonopy, phonon density of states from given force constants (12 atoms): 2 s on 4 vCPUs (AMD EPYC).", "phonopy, phonon dispersion from given force constants (12 atoms): 2 s on 4 vCPUs (AMD EPYC).", "Together these used 38 vCPU-hours."]}}